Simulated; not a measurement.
{"formula": "La2Ru2Ge2C", "space_group": "C2/m", "property": "relaxed structure and formation energy", "method": {"name": "r²SCAN", "program": "dft", "known_error": "On alloys and other crystals with few anions or none in our tests, it missed measured formation enthalpies by 0.05 eV per atom and volumes by 1.5% on average. Its competing phases and elements may have used any of our builds. Put on one zero, their energies agreed within 0.13 meV per atom in nine of ten, but about one magnetic run in fifty ended in another state."}, "notes": ["A learned potential took the relaxation's first steps, and DFT finished it. No distortion of lower symmetry was looked for, except any that an order of spins or orbitals brings, so the crystal may be unstable against one.", "The hull is built from a list of measured and predicted phases of these elements, in the same method. Most of those were relaxed by a learned potential and then loosely by DFT, which in a few left the potential's cell as it was.", "In our tests the cohesive energies of 22 transition metals missed by 0.4 eV per atom on average, and a compound carries its elements' errors in proportion.", "The states at the Fermi level are averaged over about 0.1 eV.", "Our list of phases has no other structure of this formula, so none was compared."], "values": {"formation_energy_eV_per_atom": -0.734, "energy_above_hull_meV_per_atom": 0, "cohesive_energy_eV_per_atom": 5.85, "band_gap_eV": 0.0, "states_at_fermi_level_per_eV_per_atom": 0.53, "unenhanced_sommerfeld_coefficient_mJ_per_K2_per_mol_of_atoms": 1.24, "density_g_per_cm3": 7.64, "volume_Å3_per_atom": 19.78, "magnetic_order": "none", "dimensions_of_bonding": 3, "is_polar": false, "nearest_neighbours_Å": {"Ru–C": 1.88, "Ru–Ge": 2.47, "La–C": 2.8}, "neighbours": {"La": "2 C at 2.80 Å (97° apart), 5 Ge (1 at 3.14, 2 at 3.29 and 2 at 3.32 Å), 6 Ru at 3.25 to 3.58 Å and 2 La at 3.69 and 3.86 Å [1 more Ge at 3.76 Å]", "Ru": "1 C at 1.88 Å, 3 Ge (2 at 2.47 and 1 at 2.48 Å), 2 Ru at 3.09 Å and 6 La at 3.25 to 3.58 Å", "Ge": "3 Ru (2 at 2.47 and 1 at 2.48 Å), 5 La (1 at 3.14, 2 at 3.29 and 2 at 3.32 Å) and 1 Ge at 3.33 Å [1 more La at 3.76 Å]", "C": "2 Ru at 1.88 Å (180° apart) and 4 La at 2.80 Å [CRu₂La₄ octahedron, angles 83 to 97°]"}, "lowest_mixture_of_other_formulas": [{"formula": "LaRu2Ge2", "space_group": "I4/mmm", "share_of_atoms": 0.476, "formation_energy_eV_per_atom": -0.738, "structure_is_from": "the Materials Project"}, {"formula": "La11Ru3C18", "space_group": "R-3", "share_of_atoms": 0.254, "formation_energy_eV_per_atom": -0.375, "structure_is_by_analogy": true}, {"formula": "LaRuGe", "space_group": "P4/nmm", "share_of_atoms": 0.214, "formation_energy_eV_per_atom": -0.743, "structure_is_from": "the Materials Project"}, {"formula": "La4Ge3", "space_group": "I-43d", "share_of_atoms": 0.056, "formation_energy_eV_per_atom": -0.974, "structure_is_by_analogy": true}], "energy_above_that_mixture_meV_per_atom": -75}, "structure": {"cell": {"a": 11.41, "b": 4.207, "c": 7.26, "beta": 127.35}, "sites": [["La", "4i", 0.4427, 0, 0.7015], ["Ru", "4i", 0.1907, 0, 0.0808], ["Ge", "4i", 0.1777, 0, 0.7275], ["C", "2a", 0, 0, 0]], "relaxed_in": "r²SCAN", "before_relaxation": {"source": "a calculated one, made by putting other elements into a structure from the Materials Project or the Crystallography Open Database and relaxing it with the learned potential PET-OMat", "space_group": "C2/m", "cell": {"a": 11.369, "b": 4.278, "c": 7.242, "beta": 128.52}, "sites": [["La", "4i", 0.4422, 0, 0.7058], ["Ru", "4i", 0.1955, 0, 0.0881], ["Ge", "4i", 0.1688, 0, 0.7173], ["C", "2a", 0, 0, 0]]}}, "notes_on_the_results": {"notes": ["The formation energy is relative to double hcp La, hcp Ru, diamond Ge and graphite.", "The relaxed crystal is itself among the listed phases, one from Alexandria.", "No lower state came from starting with parallel or opposed spins."]}, "run_times": {"relaxation_and_ground_state": ["The learned potential PET-MAD, first guess at the structure, which DFT may not use (7 atoms): 9 s on 4 vCPUs (AMD EPYC).", "r²SCAN single point, 8 runs (7 atoms): from 11 s (240 k-points, light settings) to 29 s (240 k-points, spin-polarised, light settings) on 4 vCPUs (AMD EPYC), summing to 2.3 min.", "r²SCAN single point, 5 runs: from 7 s to 11 s (both of those: 14 atoms, 120 k-points, spin-polarised, light settings) on 16 vCPUs (AMD EPYC), summing to 49 s.", "r²SCAN relaxation (7 atoms, 288 k-points, 7 steps): 14 s on 16 vCPUs (AMD EPYC).", "r²SCAN single point with band energies (7 atoms, 360 k-points, bands at 418 k-points): 10 s on 16 vCPUs (AMD EPYC).", "Together these used 29 vCPU-minutes."]}}